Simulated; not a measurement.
{"formula": "HgIn4P4S", "space_group": "R3m", "property": "self-trapping of a carrier as a small polaron", "of": {"carrier": "hole"}, "method": {"name": "r²SCAN+rVV10 supercell at one k-point, searched from several distortions in PBEsol, with the carrier's self-interaction avoided by taking its energy from an orbital of the distorted, neutral cell and its forces from a run with a twentieth of it", "program": "VASP 6.6.1, with our DFT code for the permittivities", "known_error": "In 34 cases in oxides and halides, of which only three were free holes, it agreed with measurement on whether a carrier traps itself."}, "notes": ["Only a few of the crystal's bonds and sites were distorted, so a trap elsewhere isn't ruled out.", "The values leave out spin–orbit coupling.", "The remaining notes are on the crystal's structure and ground state.", "Without spin–orbit coupling, a narrow gap in r²SCAN+rVV10 of a compound of Sb, Te, Hg or Tl can be too wide as well as too narrow."], "values": {"trapping_energy_eV": 0.0}, "structure": {"cell": {"a": 4.158, "c": 51.099}, "sites": [["Hg", "3a", 0, 0, 0], ["In", "3a", 0, 0, 0.1974], ["In", "3a", 0, 0, 0.3976], ["In", "3a", 0, 0, 0.5969], ["In", "3a", 0, 0, 0.7975], ["P", "3a", 0, 0, 0.0481], ["P", "3a", 0, 0, 0.2474], ["P", "3a", 0, 0, 0.4477], ["P", "3a", 0, 0, 0.8475], ["S", "3a", 0, 0, 0.6455]], "relaxed_in": "r²SCAN+rVV10", "starting_structure": "a calculated one, made by putting other elements into a structure from the Materials Project or the Crystallography Open Database and relaxing it with the learned potential PET-OMat"}, "ground_state": {"method": "r²SCAN+rVV10", "program": "our DFT code", "energy_above_hull_meV_per_atom": 26, "magnetic_order": "none"}, "notes_on_the_results": {"notes": ["The supercell has 70 atoms, and its images lie 11.0 Å apart. In that cell, at one mean-value k-point, away from Γ, VASP relaxed four starting distortions with PBEsol, in which none bound the hole, and then the likeliest of them with r²SCAN+rVV10. In r²SCAN+rVV10, at that k-point, the undistorted cell's highest filled orbital is 60% on P, 24% on In and 11% on S, counting only what lies within spheres about the atoms.", "No self-trapped hole was found. From the likeliest starting structure it spread too far to count as localised in both functionals, even when the forces that it exerts on the atoms were artificially increased. So the trapping energy is given as 0. A large polaron, wider than the cell, isn't ruled out.", "A starting distortion around a single atom was calculated for P, In and S, and for no other element. A lower state may have been missed, since the starting structures covered two of the four sites of P and one of the four sites of In."]}, "run_times": {"this_property": ["Our DFT code, r²SCAN single point, 2 runs (10 atoms): 12 s (49 k-points) and 19 s (196 k-points) on 4 vCPUs (AMD EPYC).", "Our DFT code, r²SCAN single point with band energies, 2 runs (10 atoms, 121 k-points): 11 s (bands at 3 k-points) and 28 s (bands at 72 k-points) on 4 vCPUs (AMD EPYC).", "Our DFT code, r²SCAN DFPT Γ-point phonons, permittivity and Born charges with their ground state (10 atoms, 121 k-points, 800-point k-mesh for the density and further k-points of its own for the field's response): 1.8 min on 16 vCPUs (AMD EPYC).", "pydefect, finite-size charge corrections, 2 runs: 4 s each on 4 vCPUs (Intel Xeon)."]}}